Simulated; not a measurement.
{"formula": "KRhNpSe3", "space_group": "P2_1/m", "property": "altermagnetism and spin splitting", "method": {"name": "r²SCAN+rVV10", "program": "dft", "known_error": "Its classing of a given order agreed with a second analysis for all 137 antiferromagnets in our tests, so it is as sure as the calculated order and structure."}, "notes": ["These values belong to the calculated collinear order, which may well not be the real one, and another order would have others.", "The values leave out spin–orbit coupling.", "The remaining notes are on the crystal's structure and ground state.", "A partly filled 5f shell has several states in r²SCAN, and a calculation can end in one that is up to 0.1 eV per atom above the lowest, with another gap and another ranking of the magnetic orders.", "The moments on neptunium are the spins alone, without the orbital moment, which opposes the spin and is usually as large or larger. The real moments on neptunium, and their order, may be quite different, or they may vanish.", "r²SCAN puts the filled 5f levels of neptunium too high and the empty ones too low, which can close a gap.", "r²SCAN+rVV10 can give a metal moments that are too large, or that the real one lacks, and can choose the wrong order."], "values": {"is_altermagnet": false, "largest_spin_moment_within_a_sphere_μB": 3.41}, "structure": {"cell": {"a": 8.925, "b": 4.112, "c": 9.411, "beta": 106.18}, "sites": [["K", "2e", 0.1929, 0.25, 0.2349], ["Rh", "2e", 0.0808, 0.25, 0.5872], ["Np", "2e", 0.6769, 0.25, 0.1549], ["Se", "2e", 0.1098, 0.25, 0.8621], ["Se", "2e", 0.5509, 0.25, 0.8365], ["Se", "2e", 0.7985, 0.25, 0.4713]], "relaxed_in": "r²SCAN+rVV10", "starting_structure": "a calculated one from the Alexandria database"}, "ground_state": {"method": "r²SCAN+rVV10", "program": "dft", "energy_above_hull_meV_per_atom": 117, "magnetic_order": "antiferromagnetic"}, "notes_on_the_results": {"notes": ["In the calculated order, spins are parallel out to 7.17 Å, and opposed in all of the Np–Np pairs at 7.44 Å and in all at 7.67 Å. The real crystal's pattern can be another.", "It isn't an altermagnet, since a translation takes one spin's atoms to the other's, which makes the two spins' bands the same at every k-point. None of the orders that were searched is one."]}}